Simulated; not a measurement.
{"formula": "C13H18F3NO4", "space_group": "P2_1", "property": "electric field gradients and quadrupole couplings", "method": {"name": "r²SCAN+rVV10", "program": "dft", "known_error": "In our tests on 74 crystals, 83 quadrupole couplings of various elements lay typically 10% from the measured ones, and within 25% four times in five, though small ones can be far off."}, "notes": ["The gradients are for atoms at rest. Vzz is the tensor's principal value of largest size. A coupling is the size of eQVzz/h, for the isotope's tabulated quadrupole moment Q (Stone, IAEA, INDC(NDS)-0833, 2021). A site's number counts its element's sites in the structure's order.", "Our tests had no ²H, and no ¹⁴N in a molecule. Where water or a CH₃, NH₃ or NH₄ group turns, a measured coupling is an average, and can be far smaller.", "The remaining notes are on the crystal's structure and ground state.", "In a crystal of molecules, the gap in r²SCAN+rVV10 was typically 35 to 45% narrower than by G₀W₀ in our tests."], "caution": "Some of these results are doubtful; see the notes after them.", "values": {"sites": {"C1": {"Vzz_1e21_V_per_m2": 3.75, "asymmetry": 0.36}, "C2": {"Vzz_1e21_V_per_m2": 3.6, "asymmetry": 0.25}, "C3": {"Vzz_1e21_V_per_m2": 3.78, "asymmetry": 0.45}, "C4": {"Vzz_1e21_V_per_m2": 3.04, "asymmetry": 0.42}, "C5": {"Vzz_1e21_V_per_m2": 2.39, "asymmetry": 0.47}, "C6": {"Vzz_1e21_V_per_m2": -3.87, "asymmetry": 0.83}, "C7": {"Vzz_1e21_V_per_m2": 2.45, "asymmetry": 0.79}, "C8": {"Vzz_1e21_V_per_m2": 3.49, "asymmetry": 0.38}, "C9": {"Vzz_1e21_V_per_m2": 0.71, "asymmetry": 0.22}, "C10": {"Vzz_1e21_V_per_m2": -4.07, "asymmetry": 0.07}, "C11": {"Vzz_1e21_V_per_m2": 2.64, "asymmetry": 0.54}, "C12": {"Vzz_1e21_V_per_m2": 0.71, "asymmetry": 0.22}, "C13": {"Vzz_1e21_V_per_m2": 1.17, "asymmetry": 0.6}, "H1": {"Vzz_1e21_V_per_m2": 2.62, "asymmetry": 0.06, "isotope": "2H", "quadrupole_coupling_size_MHz": 0.181, "highest_NQR_line_MHz": 0.139}, "H2": {"Vzz_1e21_V_per_m2": 2.52, "asymmetry": 0.07, "isotope": "2H", "quadrupole_coupling_size_MHz": 0.174, "highest_NQR_line_MHz": 0.133}, "H3": {"Vzz_1e21_V_per_m2": 2.65, "asymmetry": 0.07, "isotope": "2H", "quadrupole_coupling_size_MHz": 0.183, "highest_NQR_line_MHz": 0.141}, "H4": {"Vzz_1e21_V_per_m2": 2.51, "asymmetry": 0.04, "isotope": "2H", "quadrupole_coupling_size_MHz": 0.173, "highest_NQR_line_MHz": 0.132}, "H5": {"Vzz_1e21_V_per_m2": 2.66, "asymmetry": 0.07, "isotope": "2H", "quadrupole_coupling_size_MHz": 0.184, "highest_NQR_line_MHz": 0.141}, "H6": {"Vzz_1e21_V_per_m2": 3.51, "asymmetry": 0.15, "isotope": "2H", "quadrupole_coupling_size_MHz": 0.242, "highest_NQR_line_MHz": 0.191}, "H7": {"Vzz_1e21_V_per_m2": 2.82, "asymmetry": 0.03, "isotope": "2H", "quadrupole_coupling_size_MHz": 0.195, "highest_NQR_line_MHz": 0.148}, "H8": {"Vzz_1e21_V_per_m2": 2.72, "asymmetry": 0.08, "isotope": "2H", "quadrupole_coupling_size_MHz": 0.188, "highest_NQR_line_MHz": 0.145}, "H9": {"Vzz_1e21_V_per_m2": 2.74, "asymmetry": 0.06, "isotope": "2H", "quadrupole_coupling_size_MHz": 0.189, "highest_NQR_line_MHz": 0.145}, "H10": {"Vzz_1e21_V_per_m2": 2.83, "asymmetry": 0.03, "isotope": "2H", "quadrupole_coupling_size_MHz": 0.195, "highest_NQR_line_MHz": 0.148}, "H11": {"Vzz_1e21_V_per_m2": 2.85, "asymmetry": 0.06, "isotope": "2H", "quadrupole_coupling_size_MHz": 0.197, "highest_NQR_line_MHz": 0.15}, "H12": {"Vzz_1e21_V_per_m2": 2.8, "asymmetry": 0.02, "isotope": "2H", "quadrupole_coupling_size_MHz": 0.193, "highest_NQR_line_MHz": 0.146}, "H13": {"Vzz_1e21_V_per_m2": 2.74, "asymmetry": 0.08, "isotope": "2H", "quadrupole_coupling_size_MHz": 0.19, "highest_NQR_line_MHz": 0.146}, "H14": {"Vzz_1e21_V_per_m2": 2.85, "asymmetry": 0.03, "isotope": "2H", "quadrupole_coupling_size_MHz": 0.197, "highest_NQR_line_MHz": 0.149}, "H15": {"Vzz_1e21_V_per_m2": 2.84, "asymmetry": 0.03, "isotope": "2H", "quadrupole_coupling_size_MHz": 0.196, "highest_NQR_line_MHz": 0.149}, "H16": {"Vzz_1e21_V_per_m2": 2.8, "asymmetry": 0.04, "isotope": "2H", "quadrupole_coupling_size_MHz": 0.194, "highest_NQR_line_MHz": 0.147}, "H17": {"Vzz_1e21_V_per_m2": 2.74, "asymmetry": 0.01, "isotope": "2H", "quadrupole_coupling_size_MHz": 0.189, "highest_NQR_line_MHz": 0.143}, "H18": {"Vzz_1e21_V_per_m2": 2.78, "asymmetry": 0.02, "isotope": "2H", "quadrupole_coupling_size_MHz": 0.192, "highest_NQR_line_MHz": 0.145}, "O1": {"Vzz_1e21_V_per_m2": -15.4, "asymmetry": 0.18, "isotope": "17O", "quadrupole_coupling_size_MHz": 9.52, "highest_NQR_line_MHz": 2.84}, "O2": {"Vzz_1e21_V_per_m2": -16.4, "asymmetry": 0.96, "isotope": "17O", "quadrupole_coupling_size_MHz": 10.1, "highest_NQR_line_MHz": 2.7}, "O3": {"Vzz_1e21_V_per_m2": -18.2, "asymmetry": 0.9, "isotope": "17O", "quadrupole_coupling_size_MHz": 11.3, "highest_NQR_line_MHz": 3.03}, "O4": {"Vzz_1e21_V_per_m2": -18.1, "asymmetry": 0.97, "isotope": "17O", "quadrupole_coupling_size_MHz": 11.2, "highest_NQR_line_MHz": 2.98}, "N": {"Vzz_1e21_V_per_m2": -8.26, "asymmetry": 0.02, "Vzz_axis": "at 90° to its shortest bond (to C)", "isotope": "14N", "quadrupole_coupling_size_MHz": 4.08, "highest_NQR_line_MHz": 3.09}, "F1": {"Vzz_1e21_V_per_m2": 27.7, "asymmetry": 0.05}, "F2": {"Vzz_1e21_V_per_m2": 27.3, "asymmetry": 0.04}, "F3": {"Vzz_1e21_V_per_m2": 27.0, "asymmetry": 0.04}}}, "structure": {"cell": {"a": 9.437, "b": 5.409, "c": 13.263, "beta": 101.45}, "sites": [["C", "2a", 0.0093, 0, 0.1813], ["C", "2a", 0.0446, 0.2237, 0.254], ["C", "2a", 0.088, 0.7965, 0.7021], ["C", "2a", 0.122, 0.9371, 0.1143], ["C", "2a", 0.1676, 0.0079, 0.4081], ["C", "2a", 0.2447, 0.6194, 0.8463], ["C", "2a", 0.2678, 0.9912, 0.1767], ["C", "2a", 0.286, 0.3785, 0.3488], ["C", "2a", 0.2926, 0.4004, 0.7897], ["C", "2a", 0.2995, -0.0171, 0.4989], ["C", "2a", 0.3192, 0.2218, 0.1832], ["C", "2a", 0.3606, 0.7019, 0.9356], ["C", "2a", 0.4014, 0.3154, 0.2832], ["H", "2a", 0.0059, 0.3334, 0.7754], ["H", "2a", 0.0712, 0.3775, 0.2078], ["H", "2a", 0.0682, 0.9742, 0.6628], ["H", "2a", 0.1005, 0.0594, 0.047], ["H", "2a", 0.1083, 0.6586, 0.6467], ["H", "2a", 0.115, 0.662, 0.0155], ["H", "2a", 0.2105, 0.3412, 0.7245], ["H", "2a", 0.2319, 0.5512, 0.3218], ["H", "2a", 0.2684, 0.3584, 0.1273], ["H", "2a", 0.317, 0.2436, 0.8417], ["H", "2a", 0.3135, 0.855, 0.2346], ["H", "2a", 0.3246, 0.8652, 0.9718], ["H", "2a", 0.3369, 0.4058, 0.429], ["H", "2a", 0.3896, 0.4515, 0.7615], ["H", "2a", 0.3849, 0.5542, 0.9923], ["H", "2a", 0.4588, 0.7461, 0.9078], ["H", "2a", 0.4651, 0.4817, 0.2772], ["H", "2a", 0.4741, 0.1748, 0.3233], ["O", "2a", 0.0718, 0.8536, 0.4037], ["O", "2a", 0.098, 0.6862, 0.0851], ["O", "2a", 0.1218, 0.5564, 0.8902], ["O", "2a", 0.2104, 0.8293, 0.7825], ["N", "2a", 0.1698, 0.1934, 0.3408], ["F", "2a", 0.2895, 0.773, 0.5491], ["F", "2a", 0.3072, 0.1695, 0.5667], ["F", "2a", 0.4267, 0.975, 0.4666]], "relaxed_in": "r²SCAN+rVV10", "starting_structure": "a measured one from the Crystallography Open Database"}, "ground_state": {"method": "r²SCAN+rVV10", "program": "dft", "energy_above_hull_meV_per_atom": 271, "magnetic_order": "none"}, "notes_on_the_results": {"notes": ["Among the atoms of N, Vzz lies along 2 different directions.", "By Löwdin's projections, N's p orbital along the axis of Vzz holds 1.55 electrons, and the two across it 1.18 each on average. These counts move charge from anions to cations, so they compare only between sites with like neighbours, and to about 0.03 electron. In our tests such counts followed large changes of a gradient, but not always those of about 10%.", "Where the asymmetry is near 1, Vzz's sign and axis say little.", "The remaining notes are on the crystal's structure and ground state.", "Its volume ends 6% smaller than in the measured structure from which it began. The calculation leaves out thermal and zero-point expansion."]}, "run_times": {"this_property": ["r²SCAN+rVV10 single point with electric field gradients (78 atoms, 60 k-points): 55 s on 16 vCPUs (Intel Xeon).", "r²SCAN+rVV10 single point (78 atoms, 60 k-points): 38 s on 16 vCPUs (AMD EPYC).", "Together these used 25 vCPU-minutes."]}}